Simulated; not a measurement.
{"formula": "La3Cu2Al3", "space_group": "Cmcm", "property": "relaxed structure and formation energy", "method": {"name": "r²SCAN", "program": "dft", "known_error": "On alloys and other crystals with few anions or none in our tests, it missed measured formation enthalpies by 0.05 eV per atom and volumes by 1.5% on average. Its competing phases and elements may have used any of our builds. Put on one zero, their energies agreed within 0.13 meV per atom in nine of ten, but about one magnetic run in fifty ended in another state."}, "notes": ["The hull is built from a list of measured and predicted phases of these elements, in the same method. Most of those were relaxed by a learned potential and then loosely by DFT, which in a few left the potential's cell as it was.", "In our tests the cohesive energies of 22 transition metals missed by 0.4 eV per atom on average, and a compound carries its elements' errors in proportion.", "The states at the Fermi level are averaged over about 0.1 eV.", "A label such as La1 counts that element's sites, in the structure's order.", "The formation energy is relative to double hcp La, fcc Cu and fcc Al.", "Our list of phases has no other structure of this formula, so none was compared."], "values": {"formation_energy_eV_per_atom": -0.365, "energy_above_hull_meV_per_atom": 41, "cohesive_energy_eV_per_atom": 4.16, "band_gap_eV": 0.0, "states_at_fermi_level_per_eV_per_atom": 0.61, "unenhanced_sommerfeld_coefficient_mJ_per_K2_per_mol_of_atoms": 1.43, "density_g_per_cm3": 5.63, "volume_Å3_per_atom": 23.04, "magnetic_order": "none", "dimensions_of_bonding": 3, "is_polar": false, "nearest_neighbours_Å": {"Cu–Al": 2.53, "La–Cu": 3.08, "La–Al": 3.1}, "neighbours": {"La1": "5 Al (2 at 3.10, 1 at 3.16 and 2 at 3.33 Å), 4 Cu at 3.54 Å and 6 La (4 at 3.65 and 2 at 3.92 Å)", "La2": "4 Cu (1 at 3.08, 2 at 3.17 and 1 at 3.32 Å), 7 Al at 3.17 to 3.48 Å and 4 La (2 at 3.65, 1 at 3.92 and 1 at 3.97 Å)", "Cu": "4 Al (1 at 2.53, 2 at 2.63 and 1 at 2.68 Å) and 6 La at 3.08 to 3.54 Å", "Al1": "2 Cu at 2.53 Å (140° apart) and 7 La (2 at 3.10, 1 at 3.16 and 4 at 3.38 Å)", "Al2": "3 Cu (2 at 2.63 and 1 at 2.68 Å), 1 Al at 2.73 Å and 6 La at 3.17 to 3.48 Å"}, "shortest_distances_of_other_pairs_Å": {"Cu–Cu": 3.83}, "lowest_mixture_of_other_formulas": [{"formula": "LaCuAl", "space_group": "Pnma", "share_of_atoms": 0.75, "formation_energy_eV_per_atom": -0.386, "structure_is_by_analogy": true}, {"formula": "LaAl", "space_group": "Cmcm", "share_of_atoms": 0.25, "formation_energy_eV_per_atom": -0.466, "structure_is_from": "the Materials Project"}], "energy_above_that_mixture_meV_per_atom": 41}, "structure": {"cell": {"a": 4.661, "b": 10.403, "c": 15.209}, "sites": [["La", "4c", 0, 0.0844, 0.25], ["La", "8f", 0, 0.4039, 0.1128], ["Cu", "8f", 0, 0.3013, 0.5937], ["Al", "4c", 0, 0.781, 0.25], ["Al", "8f", 0, 0.1223, 0.0326]], "relaxed_in": "r²SCAN", "before_relaxation": {"source": "a calculated one from the Alexandria database", "space_group": "Cmcm", "cell": {"a": 4.667, "b": 10.453, "c": 15.233}, "sites": [["La", "4c", 0, 0.0921, 0.25], ["La", "8f", 0, 0.4028, 0.1125], ["Cu", "8f", 0, 0.301, 0.5939], ["Al", "4c", 0, 0.7894, 0.25], ["Al", "8f", 0, 0.1212, 0.0335]]}}, "notes_on_the_results": {"notes": ["DFT reaches this structure both by itself and after a learned potential has taken the relaxation's first steps. No distortion of lower symmetry was looked for, except any that an order of spins or orbitals brings, so the crystal may be unstable against one.", "No lower state came from starting with parallel or opposed spins."]}, "run_times": {"relaxation_and_ground_state": ["The learned potential PET-MAD, first guess at the structure, which DFT may not use (16 atoms): 13 s on 4 vCPUs (AMD EPYC).", "r²SCAN single point, 3 runs (16 atoms): from 21 s (96 k-points, light settings) to 51 s (30 k-points, spin-polarised) on 4 vCPUs, summing to 1.9 min.", "r²SCAN single point, 9 runs: from 11 s (16 atoms, 96 k-points, spin-polarised, light settings) to 36 s (32 atoms, 48 k-points, spin-polarised, light settings) on 16 vCPUs (AMD EPYC), summing to 3.0 min.", "r²SCAN relaxation, 2 runs (16 atoms): 9 s (48 k-points, 3 steps) and 15 s (120 k-points, 7 steps) on 16 vCPUs (AMD EPYC).", "r²SCAN single point with band energies (16 atoms, 120 k-points, bands at 154 k-points): 22 s on 16 vCPUs (AMD EPYC).", "Together these used 69 vCPU-minutes."]}}